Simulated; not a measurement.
{"formula": "BaCrS2", "space_group": "P4/nmm", "property": "optical response and colour of a metal", "method": {"name": "r²SCAN", "program": "dft", "known_error": "In our tests on 21 metals, its reflectance near 633 nm missed the measured one by 4 percentage points in the median, but by 19 to 28 in copper, TiN and AuAl₂, and in an earlier test by 38 in VN."}, "notes": ["The spectrum is that of independent particles, without local fields or spin–orbit coupling. The free electrons' damping isn't calculated, but taken as 0.1 eV. The transitions between bands are smeared by 0.1 eV, and their lifetimes, which would smooth peaks and dips, are left out.", "A reflectance is a flat surface's at normal incidence, and the colour is that of its mirror reflection in daylight. They and ε are means over polarisations. The film is free-standing and has that mean ε, and the sunlight is AM1.5G. The sphere is far smaller than the wavelength, and a value for a range is a mean over photon energy. The dip is the lowest clear local minimum from 390 to 750 nm, and its place is only rough.", "These are the figures of the magnetic order that is given, and can change much with that order. The plasma energy and colour can be far off if the moments are false.", "The remaining notes are on the crystal's structure and ground state.", "r²SCAN can give a metal moments that are too large, or that the real one lacks, and can choose the wrong order.", "r²SCAN puts the magnetic metals Cr, Fe and Co too low in energy beside many of their compounds, so this crystal's energy above the hull may be too high."], "caution": "Some of these results are doubtful; see the notes after them.", "values": {"unscreened_plasma_energy_of_free_electrons_eV": null, "polarisation_of_plasmon_and_onset": "none, as they are those of the mean ε", "lowest_plasmon_eV": null, "interband_onset_eV": null, "reflectance_percent": {"450 nm": 20, "550 nm": 18, "633 nm": 16, "650 nm": 15}, "permittivity_at_633_nm": {"ε1": 5.0, "ε2": 1.4}, "dip_in_reflectance": {"wavelength_nm": 720, "reflectance_percent": 14}, "interband_ε2": {"0.5 eV": 4.6, "0.75 eV": 3.3, "1 eV": 7.2, "1.25 eV": 8.2, "1.5 eV": 2.8, "2 eV": 1.4, "3 eV": 2.7, "5 eV": 5.7}, "colour_CIELAB": {"L*": 49, "a*": -2, "b*": -4, "C*": 5}, "sunlight_absorbed_by_an_opaque_piece_percent": 76, "daylight_through_a_10_nm_film_percent": 79, "width_of_hyperbolic_range_eV": 0.0, "absorption_of_a_small_sphere_in_water_um2_per_um3": {"400 to 700 nm": 5.7, "700 to 1350 nm": 8.4}, "mean_interband_ε2_from_800_to_2500_nm": 5.7}, "structure": {"origin_choice": 2, "cell": {"a": 4.615, "c": 9.147}, "sites": [["Ba", "2c", 0.25, 0.25, 0.3114], ["Cr", "2c", 0.25, 0.25, 0.9158], ["S", "2a", 0.75, 0.25, 0], ["S", "2c", 0.25, 0.25, 0.6512]], "relaxed_in": "r²SCAN", "starting_structure": "a measured one from the Crystallography Open Database"}, "ground_state": {"method": "r²SCAN", "program": "dft", "energy_above_hull_meV_per_atom": 14, "magnetic_order": "antiferromagnetic", "kind_of_order_is_decided_in_this_method": false}, "notes_on_the_results": {"notes": ["In this method it is a semimetal, whose few free carriers depend on how the Fermi level is smeared. Their plasma energy comes out about 0.5 eV (0.6 across c and 0.0 along c), which is too rough to count as a value, and the plasmon gets none either.", "Up to 8 eV, the mean ε₂ of the transitions between bands has local peaks of 14 at 1.1 eV and 6.7 at 5.6 eV. It is already over 1 at 0.3 eV, the lowest energy that is looked at, so no onset is given.", "At 633 nm, depending on the polarisation, it reflects 13% across c and 21% along c, a contrast of 8 points.", "Between 0.5 and 5 eV, a small sphere of it in water absorbs with its most prominent peak at 1.40 eV, where its cross-section for each volume is 16 μm² per μm³ and ε is −0.77 + 5.0i for the polarisation that absorbs most. By 5 eV that cross-section has risen further, to 29. The sphere's plasmon needs ε₁ near −3.5 and a small ε₂.", "From 1.18 eV to 1.45 eV, ε₁ is negative for one polarisation and positive for another, and that is the widest of several such stretches. But to count as hyperbolic it has to be larger in size than ε₂ in both, and no such range is 0.05 eV wide. Within that stretch it comes nearest at 1.28 eV, where ε is −2.9 + 9.1i across c and 7.4 + 2.6i along c.", "The remaining notes are on the crystal's structure and ground state.", "The crystal's relaxation began in space group Pmmn with 8 atoms in the primitive cell, and ended within 0.03 Å of the higher symmetry of space group P4/nmm.", "The magnetic order is undecided, since the lowest states are too close to rank with confidence.", "The ground state's bands, in r²SCAN, touch or overlap only slightly, and that functional can close a real gap."]}, "run_times": {"this_property": ["r²SCAN single point with independent-particle optics (16 atoms, 224 k-points, 148 empty bands, spin-polarised): 2.2 h on 16 vCPUs (AMD EPYC)."]}}